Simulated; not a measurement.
{"formula": "Ba2CePoO6", "space_group": "R-3", "property": "spin–orbit splittings at the band edges", "method": {"name": "r²SCAN with spin–orbit coupling", "program": "dft", "known_error": "In our tests on 11 semiconductors with no atom heavier than tellurium, r²SCAN's split-off energies were typically 5% under the measured ones (in Carrier and Wei, arXiv:cond-mat/0403409), while its gaps are usually too narrow, and its spin splittings have had only one test against measurement (Sakano et al., arXiv:1205.3005)."}, "notes": ["The bands, and so the gap, were made self-consistent with spin–orbit coupling, with no atom moved.", "The crystal has an inversion, which with time reversal keeps every level twofold, so no band's spins are split.", "Coordinates of k are in the reciprocal axes of the conventional cell.", "The remaining notes are on the crystal's structure and ground state.", "Nearly all the compounds of Po from which the hull is built are copies of like elements' compounds, so a missing competing phase is likelier than usual."], "caution": "The crystal's structure or ground state is in some doubt; see the notes after the results.", "structure": {"cell": {"a": 6.256, "c": 15.105}, "sites": [["Ba", "6c", 0, 0, 0.251], ["Ce", "3a", 0, 0, 0], ["Po", "3b", 0, 0, 0.5], ["O", "18f", 0.0013, 0.4332, 0.2504]], "relaxed_in": "r²SCAN", "starting_structure": "a guess, made by putting other elements into another crystal's structure, with its cell estimated from like compounds, by learned potentials and a fit to DFT's volumes"}, "values": {"r²SCAN_gap_without_the_coupling_eV": 1.52, "r²SCAN_gap_with_the_coupling_eV": 1.42, "valence_top_at": "zone-boundary point k = (0.5, 0, 0.5)", "conduction_bottom_at": "zone-boundary point k = (0, 0.5, 1)", "valence_spin_splitting_meV": 0, "valence_spin_splitting_coefficient_α_eV_Å": 0, "conduction_spin_splitting_meV": 0, "conduction_spin_splitting_coefficient_α_eV_Å": 0}, "ground_state": {"method": "r²SCAN", "program": "dft", "energy_above_hull_meV_per_atom": 0, "magnetic_order": "none"}, "notes_on_the_results": {"notes": ["Without the coupling, neither edge is a threefold level that lies clear of the other bands, so no split-off energy is given.", "The remaining notes are on the crystal's structure and ground state.", "Spin–orbit coupling narrows the gap in r²SCAN little, if at all. In our tests on such compounds of Pb, Bi or Po, that gap was typically 20 to 30% narrower than HSE06's, which may itself be too wide."]}, "run_times": {"this_property": ["r²SCAN+SOC single point with band energies (10 atoms, 4×4×4 k-mesh, with a search for the band edges over many further k-points): 71 s on 16 vCPUs (Intel Xeon)."]}}